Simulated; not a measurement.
{"formula": "AgAlS2", "space_group": "I-42d", "property": "formation and cohesive energy", "units": {"formation energy": "eV per atom", "cohesive energy": "eV per atom"}, "notes": ["The measured volume is a single paper's, mostly at room temperature, and other papers' can differ from it by 1 or 2%.", "These energies are for 0 K, without zero-point motion, and without spin–orbit coupling unless their method names it.", "The starting structure is a measured one from the Crystallography Open Database, with 8 atoms in the primitive cell.", "A method without structure_from relaxed the crystal itself. Its time sums all of its runs on this crystal, with any search of magnetic orders. A method with structure_from starts from that ground state, whose runs its time leaves out, and so does one with relaxed_again_from, which then relaxes the crystal by its own method. Runs on elements and free atoms, which many crystals share, are mostly left out too. Machines differ, so like runs' times can differ severalfold. K-points are counted before symmetry."], "calculated": {"the local density approximation": [{"method": "LDA", "program": "our DFT code", "notes": ["Its PAW files were made for PBE, and in tests two programs' LDA formation energies typically differed by 0.01 eV per atom, and by 0.02 in oxides."], "values": {"formation energy": -0.786}, "volume_above_measured_percent": -3.6, "vCPU_hours": 0.034, "longest_run": "Our DFT code, LDA single point with band energies (8 atoms, 75 k-points, bands at 61 k-points): 8 s on 4 vCPUs (Intel Xeon)"}], "GGAs": [{"method": "BLYP", "program": "our DFT code", "values": {"formation energy": -0.913}, "volume_above_measured_percent": 9.8, "vCPU_hours": 0.047, "longest_run": "Our DFT code, BLYP single point with band energies (8 atoms, 75 k-points, bands at 39 k-points): 10 s on 4 vCPUs (Intel Xeon)"}, {"method": "PBE", "program": "VASP 6.6.1", "values": {"formation energy": -0.764}, "volume_above_measured_percent": 4.2}, {"method": "PBE", "program": "our DFT code", "values": {"formation energy": -0.768}, "volume_above_measured_percent": 4.1, "vCPU_hours": 0.037, "longest_run": "Our DFT code, PBE relaxation (8 atoms, 75 k-points, 5 steps): 8 s on 4 vCPUs (Intel Xeon)"}, {"method": "PBEsol", "program": "our DFT code", "values": {"formation energy": -0.756}, "volume_above_measured_percent": -0.5, "vCPU_hours": 0.043, "longest_run": "Our DFT code, PBEsol single point with band energies (8 atoms, 75 k-points, bands at 61 k-points): 11 s on 4 vCPUs (Intel Xeon)"}, {"method": "PBEsol", "program": "VASP 6.6.1", "values": {"formation energy": -0.755}, "volume_above_measured_percent": -0.5}, {"method": "revPBE", "program": "our DFT code", "values": {"formation energy": -0.73}, "volume_above_measured_percent": 7.1, "vCPU_hours": 0.04, "longest_run": "Our DFT code, revPBE single point with band energies (8 atoms, 75 k-points, bands at 39 k-points): 9 s on 4 vCPUs (Intel Xeon)"}, {"method": "RPBE", "program": "our DFT code", "values": {"formation energy": -0.73}, "volume_above_measured_percent": 8.3, "vCPU_hours": 0.047, "longest_run": "Our DFT code, RPBE single point with band energies (8 atoms, 75 k-points, bands at 39 k-points): 9 s on 4 vCPUs (Intel Xeon)"}], "GGAs with dispersion forces": [{"method": "BEEF-vdW", "program": "VASP 6.6.1", "values": {"formation energy": -0.796}, "volume_above_measured_percent": 6.2}, {"method": "optB86b-vdW", "program": "VASP 6.6.1", "values": {"formation energy": -0.8}, "volume_above_measured_percent": 1.8}, {"method": "optB88-vdW", "program": "VASP 6.6.1", "values": {"formation energy": -0.869}, "volume_above_measured_percent": 3.4}, {"method": "PBE+D3", "program": "our DFT code", "values": {"formation energy": -0.759}, "volume_above_measured_percent": 0.1, "vCPU_hours": 0.038, "longest_run": "Our DFT code, PBE+D3 single point with band energies (8 atoms, 75 k-points, bands at 50 k-points): 9 s on 4 vCPUs (Intel Xeon)"}, {"method": "rev-vdW-DF2", "program": "VASP 6.6.1", "values": {"formation energy": -0.811}, "volume_above_measured_percent": 2.1}, {"method": "revPBE+D3", "program": "our DFT code", "values": {"formation energy": -0.735}, "volume_above_measured_percent": -1.3, "vCPU_hours": 0.04, "longest_run": "Our DFT code, revPBE+D3 single point with band energies (8 atoms, 75 k-points, bands at 50 k-points): 9 s on 4 vCPUs (Intel Xeon)"}, {"method": "rVV10", "program": "VASP 6.6.1", "values": {"formation energy": -0.818}, "volume_above_measured_percent": 4.8}, {"method": "vdW-DF-cx", "program": "VASP 6.6.1", "values": {"formation energy": -0.773}, "volume_above_measured_percent": 0.6}, {"method": "vdW-DF2", "program": "VASP 6.6.1", "values": {"formation energy": -0.967}, "volume_above_measured_percent": 11.4}, {"method": "vdW-DF3-opt2", "program": "VASP 6.6.1", "values": {"formation energy": -0.81}, "volume_above_measured_percent": 1.5}], "meta-GGAs": [{"method": "LAK", "program": "VASP 6.6.1", "values": {"formation energy": -0.98}, "volume_above_measured_percent": 6.4}, {"method": "MS2", "program": "VASP 6.6.1", "values": {"formation energy": -0.815}, "volume_above_measured_percent": 1.5}, {"method": "OFR2", "program": "VASP 6.6.1", "notes": ["In our tests this functional took one or more elements, which it isn't run on, to energies that seem too low by over 0.1 eV per atom. A compound could do the same."], "values": {"formation energy": -0.802}, "volume_above_measured_percent": 0.3}, {"method": "revTPSS", "program": "VASP 6.6.1", "notes": ["In our tests this functional took one or more elements, which it isn't run on, to energies that seem too low by over 0.1 eV per atom. A compound could do the same."], "values": {"formation energy": -0.702}, "volume_above_measured_percent": 2.2}, {"method": "r²SCAN", "program": "our DFT code", "values": {"formation energy": -0.913, "cohesive energy": 4.01}, "volume_above_measured_percent": 2.1, "vCPU_hours": 0.029, "longest_run": "Our DFT code, r²SCAN single point (8 atoms, 75 k-points, spin-polarised): 6 s on 4 vCPUs (AMD EPYC)"}, {"method": "r²SCAN", "program": "VASP 6.6.1", "values": {"formation energy": -0.919, "cohesive energy": 4.0}, "volume_above_measured_percent": 1.9}, {"method": "r²SCAN", "program": "ABINIT 10.8.3", "values": {"formation energy": -0.914}, "volume_above_measured_percent": 2.0}, {"method": "r²SCAN+D3", "program": "our DFT code", "values": {"formation energy": -0.901}, "volume_above_measured_percent": 0.4, "vCPU_hours": 0.05, "longest_run": "Our DFT code, r²SCAN+D3 single point (8 atoms, 245 k-points): 10 s on 4 vCPUs (Intel Xeon)"}, {"method": "r²SCAN+D4", "program": "our DFT code", "values": {"formation energy": -0.911}, "volume_above_measured_percent": 0.8, "vCPU_hours": 0.044, "longest_run": "Our DFT code, r²SCAN+D4 single point with band energies (8 atoms, 75 k-points, bands at 51 k-points): 12 s on 4 vCPUs (Intel Xeon)"}, {"method": "r²SCAN+rVV10", "program": "our DFT code", "values": {"formation energy": -0.899, "cohesive energy": 4.17}, "volume_above_measured_percent": 0.8, "vCPU_hours": 0.048, "longest_run": "Our DFT code, r²SCAN+rVV10 single point with band energies (8 atoms, 75 k-points, bands at 51 k-points): 11 s on 4 vCPUs (Intel Xeon)"}, {"method": "r²SCAN-L", "program": "VASP 6.6.1", "notes": ["In our tests this functional took one or more elements, which it isn't run on, to energies that seem too low by over 0.1 eV per atom. A compound could do the same."], "values": {"formation energy": -0.886}, "volume_above_measured_percent": 2.3}, {"method": "SCAN", "program": "VASP 6.6.1", "values": {"formation energy": -0.917}, "volume_above_measured_percent": 1.2}], "hybrid functionals": [{"method": "B3LYP", "program": "our DFT code", "values": {"formation energy": -1.039}, "volume_above_measured_percent": 7.3, "vCPU_hours": 0.26, "longest_run": "Our DFT code, B3LYP relaxation (8 atoms, 32 k-points, 5 steps): 25 s on 16 vCPUs (Intel Xeon)"}, {"method": "HSE06", "program": "our DFT code", "values": {"formation energy": -0.907}, "volume_above_measured_percent": 3.0, "vCPU_hours": 0.22, "longest_run": "Our DFT code, HSE06 single point with band energies (8 atoms, 75 k-points, bands at 2 k-points): 21 s on 16 vCPUs (Intel Xeon)"}, {"method": "HSE06", "program": "VASP 6.6.1", "values": {"formation energy": -0.898}, "volume_above_measured_percent": 2.9}, {"method": "HSE06+D3", "program": "our DFT code", "values": {"formation energy": -0.88}, "volume_above_measured_percent": -1.4, "vCPU_hours": 0.38, "longest_run": "Our DFT code, HSE06 single point with band energies (8 atoms, 75 k-points, bands at 2 k-points): 43 s on 16 vCPUs (AMD EPYC)"}, {"method": "HSEsol", "program": "our DFT code", "values": {"formation energy": -0.904}, "volume_above_measured_percent": -0.4, "vCPU_hours": 0.41, "longest_run": "Our DFT code, HSEsol relaxation (8 atoms, 32 k-points, 5 steps): 61 s on 16 vCPUs (AMD EPYC)"}, {"method": "PBE0", "program": "our DFT code", "values": {"formation energy": -0.92}, "volume_above_measured_percent": 2.8, "vCPU_hours": 0.42, "longest_run": "Our DFT code, PBE0 relaxation (8 atoms, 32 k-points, 4 steps): 67 s on 16 vCPUs (Intel Xeon)"}, {"method": "r²SCAN0", "program": "our DFT code", "values": {"formation energy": -1.01}, "volume_above_measured_percent": 1.9, "vCPU_hours": 0.25, "longest_run": "Our DFT code, r²SCAN0 single point with band energies (8 atoms, 75 k-points, bands at 2 k-points): 28 s on 16 vCPUs (Intel Xeon)"}, {"method": "r²SCANh", "program": "our DFT code", "values": {"formation energy": -0.953}, "volume_above_measured_percent": 2.0, "vCPU_hours": 0.22, "longest_run": "Our DFT code, r²SCANh relaxation (8 atoms, 32 k-points, 3 steps): 25 s on 16 vCPUs (Intel Xeon)"}]}, "without_a_value": [{"methods": ["AM05 in VASP"], "why": "It ran, and gave no value of this that we count. Its report says: Elemental S couldn't be calculated in AM05, so there is no formation energy."}]}